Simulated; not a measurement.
{"material": "amorphous SiO₂/largely crystalline HfO₂ with an oxide layer of 75% Sn and 25% Ge", "family": "dipole layers between amorphous silica and largely crystalline hafnia", "design": {"dopant": "Sn", "codopant": "Ge", "share": 25}, "added_cations_1e14_per_cm2": {"Ge": 1.81, "Sn": 5.44}, "method": "Learned potentials made this structure. NEP89 quenched the two films, and PET-MAD relaxed them, and then, with every mass set to 25 u, melted the middle of the stack at 5000 K, held it at 3200 K for 4.5 ps, cooled it to 1400 K in 9 ps and then to 100 K, and relaxed it. r²SCAN at 500 eV (PAW, Γ point, dipole correction) then relaxed it for up to 12 steps, towards 0.12 eV/Å. Atoms tagged 0 stayed where the potentials put them, and those tagged 2 moved as one body. The undoped stacks' and crystalline oxides' values were calculated beforehand in the DFT code, with the same PAW files. A threshold shift is the vacuum step of a blank, which is the same stack with a layer of HfO₂, less this stack's.", "check_against_measurements": "This method missed its check: for six elements, differences between mean shifts were 0.32 V off, where 0.25 was allowed and predicting no change gives 0.44. That supports a large change's direction, and not its size. The other quantities are unchecked. No measured shift was compared for Ge. No measured shift was compared for Sn.", "limits": "There is no silicon channel, gate metal or fixed charge, and the layer was put at the interface by hand. The potentials have no explicit long-range electrostatics. PET-MAD's energies favour large dipoles more than r²SCAN's do, so it probably exaggerates differences between layers. The slab's free faces can set its gap. The melt's height is fixed by an assumed volume for each oxide, which the added thickness mostly repeats.", "note": "This is one small glass. Its step scatters from glass to glass by 0.6 to 1.2 V, depending on the layer, so only the mean of many is a prediction. A state's shares are as the DFT code divides it among the atoms, and another division would give other shares.", "zero_of_the_shifts": "The blank only adds HfO₂ to HfO₂, which should shift nothing, yet its vacuum step lies 0.26 ± 0.05 V from that of the stack with no layer, for an unknown cause. So the zero of these shifts is unsure by about that much, and those from the blank were mostly more negative than the measured ones.", "threshold_shift_of_all_cells_V": {"mean": 0.03, "standard_error": 0.074, "cells": 123, "mean_from_the_stack_with_no_layer": 0.295}, "r2SCAN": {"vacuum_step_hafnia_less_silica_eV": -1.131, "slab_gap_eV": 2.969, "highest_filled_state_shares": {"Si": 0.0, "O": 0.95, "Hf": 0.05, "Sn": 0.0, "Ge": 0.0}, "lowest_empty_state_shares": {"Si": 0.03, "O": 0.59, "Hf": 0.03, "Sn": 0.33, "Ge": 0.03}, "threshold_shift_V": 0.51, "largest_force_left_eV_per_angstrom": 0.114, "dopants": {"Ge": {"effective_coordination_number": 4.37, "oxygen_bond_angstrom": 1.778, "share_of_its_oxygens_on_Si": 0.38, "share_of_its_oxygens_on_Hf": 0.38}, "Sn": {"effective_coordination_number": 4.7, "oxygen_bond_angstrom": 2.012, "share_of_its_oxygens_on_Si": 0.41, "share_of_its_oxygens_on_Hf": 0.36}}, "Si_O_Si_bridges": 41, "oxygens_on_one_Si": 14, "O_O_bonds": 0}, "structure_from_the_learned_potentials": {"cell_angstrom": [10.5, 10.5, 30.0], "elements": "Si O O Si Si O O O O Si O O O Si O Si O Si O O O O Si O Si Si Si Si O O Si O O O Si Si Si Si O O O O Si O O O Si O O O O O O O O Si O O O O O O O O O Si O Si O Si O Si O O O Hf O O Hf O Hf Hf Hf O O Hf Hf O Hf O O O Hf O Hf O O O O O Hf Hf O O Hf O Hf O O O O O O Hf Hf O O Hf O O O O O Hf O Hf O O O Hf O Hf O O O Hf Hf O O Hf O O O O O O Sn O O O Sn O Sn O Ge Sn O Sn O Ge Sn O O O O O O O", "tags": "011110101110101011011100011100110011010010000101001111111101111000100001212211212121211222211211112122212211112111122122121122222212211212112121111111111111111111111111", "positions_angstrom": [[6.169, 8.598, 8.82], [0.869, 10.254, 11.474], [9.806, 3.206, 9.93], [9.772, 10.128, 11.296], [7.955, 5.943, 12.265], [3.147, 6.063, 7.06], [3.384, 5.096, 10.61], [7.966, 6.501, 6.317], [5.333, 8.533, 10.268], [6.114, 9.761, 14.106], [4.105, 3.861, 18.781], [3.481, 0.656, 8.48], [1.702, 4.402, 16.911], [1.668, 5.991, 7.751], [6.038, 9.716, 12.488], [1.436, 3.488, 6.451], [3.469, 9.916, 11.814], [2.058, 10.166, 12.557], [7.749, 8.847, 9.011], [3.416, 2.583, 15.758], [5.212, 0.783, 10.516], [2.44, 7.084, 11.895], [9.06, 3.06, 6.797], [9.16, 4.525, 7.442], [2.323, 1.757, 8.668], [10.147, 3.968, 11.304], [5.341, 4.291, 13.088], [2.084, 6.025, 10.727], [2.502, 4.258, 5.438], [5.231, 5.897, 5.66], [8.621, 7.724, 9.83], [8.806, 4.659, 11.812], [0.892, 1.212, 9.19], [1.892, 6.64, 9.23], [5.003, 9.829, 11.255], [1.453, 2.55, 13.19], [6.396, 6.218, 6.804], [2.51, 7.433, 13.494], [6.425, 4.864, 7.742], [9.197, 1.808, 7.83], [8.765, 6.692, 13.462], [5.918, 7.503, 7.66], [6.14, 3.351, 7.165], [2.119, 2.193, 7.116], [5.834, 2.175, 8.234], [3.071, 2.75, 9.733], [3.899, 4.96, 6.088], [3.861, 7.523, 14.338], [10.445, 3.09, 5.857], [4.702, 3.563, 6.416], [1.815, 8.915, 13.558], [2.629, 3.135, 12.28], [0.777, 5.122, 11.117], [0.107, 2.763, 12.311], [6.53, 5.411, 12.88], [3.557, 3.563, 11.041], [5.061, 3.517, 11.669], [9.132, 0.588, 10.164], [7.493, 2.953, 6.282], [3.987, 5.0, 13.686], [7.761, 6.843, 10.917], [9.611, 8.579, 10.8], [4.376, 0.482, 17.41], [9.209, 6.753, 8.648], [0.376, 6.528, 6.83], [5.028, 0.92, 8.899], [8.986, 0.12, 12.623], [9.854, 1.72, 9.313], [5.696, 10.062, 8.399], [9.309, 6.097, 7.2], [1.32, 4.409, 7.811], [0.778, 7.78, 17.473], [7.337, 10.08, 22.744], [5.775, 3.273, 14.28], [2.083, 2.344, 24.51], [5.587, 3.716, 23.034], [7.275, 3.64, 18.902], [7.204, 0.398, 14.638], [3.839, 6.299, 24.137], [1.924, 8.593, 20.991], [2.087, 3.714, 23.036], [5.469, 9.728, 18.645], [9.086, 8.966, 23.037], [10.249, 6.99, 16.522], [5.59, 5.154, 24.56], [7.215, 2.302, 20.398], [0.464, 7.084, 20.531], [7.336, 7.554, 22.553], [0.339, 6.301, 24.137], [0.334, 7.553, 22.552], [9.087, 7.595, 24.51], [5.412, 8.312, 17.303], [2.412, 0.16, 18.107], [5.589, 10.404, 24.56], [2.557, 5.339, 18.606], [3.575, 9.329, 19.189], [9.09, 6.208, 20.685], [9.158, 3.542, 20.845], [2.084, 7.594, 24.512], [0.444, 5.522, 19.065], [2.086, 8.965, 23.038], [7.339, 6.3, 24.136], [3.832, 7.553, 22.554], [9.13, 4.13, 16.472], [0.337, 1.051, 24.134], [0.337, 10.078, 22.746], [0.455, 2.135, 20.239], [5.59, 8.483, 20.787], [8.868, 1.112, 20.247], [2.06, 3.374, 20.925], [0.333, 2.302, 22.55], [4.506, 6.307, 19.177], [5.604, 1.141, 19.885], [9.063, 4.763, 19.218], [7.496, 7.58, 20.405], [9.087, 10.404, 24.56], [3.83, 2.302, 22.551], [5.771, 4.997, 18.193], [0.339, 4.83, 22.747], [2.088, 10.403, 24.561], [0.697, 0.248, 19.454], [5.584, 2.345, 24.506], [2.317, 6.141, 20.51], [3.666, 7.69, 20.451], [2.09, 5.152, 24.562], [3.837, 1.051, 24.135], [9.084, 2.345, 24.506], [3.837, 4.829, 22.747], [5.585, 7.595, 24.508], [9.087, 3.716, 23.034], [6.41, 2.614, 16.738], [7.338, 1.052, 24.133], [3.836, 10.078, 22.747], [7.408, 9.154, 19.086], [10.352, 3.014, 18.569], [5.586, 8.966, 23.036], [3.943, 2.596, 20.352], [7.332, 2.305, 22.55], [5.642, 3.565, 20.99], [9.328, 9.958, 19.235], [9.088, 5.154, 24.56], [9.15, 8.724, 20.944], [7.338, 4.831, 22.744], [9.194, 10.378, 17.323], [1.862, 1.009, 13.465], [6.481, 8.302, 14.684], [10.151, 7.394, 14.61], [9.905, 9.316, 14.793], [10.462, 8.163, 18.837], [4.758, 10.472, 14.672], [2.998, 4.428, 15.335], [2.198, 7.152, 17.843], [0.288, 3.007, 16.509], [6.569, 5.508, 16.239], [10.42, 10.407, 16.1], [5.248, 7.143, 15.734], [2.545, 1.717, 19.234], [5.036, 1.577, 15.774], [1.4, 6.478, 14.254], [8.596, 1.198, 13.929], [7.429, 3.772, 15.464], [8.295, 2.906, 13.857], [7.292, 6.143, 18.974], [1.268, 3.454, 14.546], [4.086, 5.591, 16.642], [1.226, 9.256, 16.852], [9.892, 1.378, 15.138], [1.165, 1.175, 16.733]]}, "structure_after_r2SCAN": {"cell_angstrom": [10.5, 10.5, 30.0], "elements": "Si O O Si Si O O O O Si O O O Si O Si O Si O O O O Si O Si Si Si Si O O Si O O O Si Si Si Si O O O O Si O O O Si O O O O O O O O Si O O O O O O O O O Si O Si O Si O Si O O O Hf O O Hf O Hf Hf Hf O O Hf Hf O Hf O O O Hf O Hf O O O O O Hf Hf O O Hf O Hf O O O O O O Hf Hf O O Hf O O O O O Hf O Hf O O O Hf O Hf O O O Hf Hf O O Hf O O O O O O Sn O O O Sn O Sn O Ge Sn O Sn O Ge Sn O O O O O O O", "tags": "011110101110101011011100011100110011010010000101001111111101111000100001212211212121211222211211112122212211112111122122121122222212211212112121111111111111111111111111", "positions_angstrom": [[6.169, 8.598, 8.82], [0.934, 10.098, 11.416], [9.814, 3.225, 9.86], [9.832, 10.054, 11.264], [7.934, 5.862, 12.203], [3.147, 6.063, 7.06], [3.363, 5.074, 10.624], [7.966, 6.501, 6.317], [5.333, 8.506, 10.25], [6.172, 9.564, 14.073], [4.108, 3.394, 18.673], [3.481, 0.656, 8.48], [1.768, 3.985, 16.874], [1.668, 5.991, 7.751], [6.097, 9.638, 12.453], [1.436, 3.488, 6.451], [3.516, 9.875, 11.812], [2.092, 10.063, 12.539], [7.749, 8.847, 9.011], [3.418, 2.283, 15.437], [5.228, 0.758, 10.515], [2.441, 7.08, 11.859], [9.06, 3.06, 6.797], [9.16, 4.525, 7.442], [2.323, 1.757, 8.668], [10.138, 3.943, 11.258], [5.385, 4.178, 13.021], [2.069, 6.01, 10.717], [2.502, 4.258, 5.438], [5.231, 5.897, 5.66], [8.606, 7.703, 9.816], [8.756, 4.557, 11.753], [0.892, 1.212, 9.19], [1.892, 6.64, 9.23], [5.036, 9.797, 11.247], [1.444, 2.454, 13.106], [6.396, 6.218, 6.804], [2.582, 7.347, 13.469], [6.425, 4.864, 7.742], [9.197, 1.808, 7.83], [8.784, 6.535, 13.409], [5.918, 7.503, 7.66], [6.14, 3.351, 7.165], [2.119, 2.193, 7.116], [5.834, 2.175, 8.234], [3.075, 2.767, 9.69], [3.899, 4.96, 6.088], [3.96, 7.366, 14.263], [10.445, 3.09, 5.857], [4.702, 3.563, 6.416], [1.932, 8.844, 13.589], [2.65, 3.041, 12.241], [0.75, 5.124, 11.121], [0.122, 2.706, 12.205], [6.505, 5.365, 12.809], [3.562, 3.538, 11.017], [5.079, 3.464, 11.58], [9.177, 0.576, 10.191], [7.493, 2.953, 6.282], [4.023, 4.831, 13.652], [7.751, 6.8, 10.883], [9.624, 8.523, 10.764], [4.395, 0.164, 17.383], [9.209, 6.753, 8.648], [0.376, 6.528, 6.83], [5.028, 0.92, 8.899], [9.076, -0.019, 12.624], [9.854, 1.72, 9.313], [5.696, 10.062, 8.399], [9.309, 6.097, 7.2], [1.32, 4.409, 7.811], [0.81, 7.348, 17.397], [7.346, 9.593, 22.641], [5.896, 3.125, 14.129], [2.092, 1.858, 24.406], [5.596, 3.229, 22.931], [7.288, 3.176, 18.817], [7.238, 0.225, 14.632], [3.848, 5.812, 24.034], [1.923, 8.137, 20.875], [2.096, 3.228, 22.933], [5.498, 9.328, 18.606], [9.095, 8.479, 22.934], [10.293, 6.586, 16.403], [5.598, 4.667, 24.457], [7.255, 1.864, 20.314], [0.45, 6.618, 20.438], [7.344, 7.067, 22.45], [0.348, 5.814, 24.034], [0.343, 7.066, 22.449], [9.095, 7.109, 24.407], [5.425, 7.979, 17.203], [2.42, -0.291, 18.06], [5.597, 9.917, 24.456], [2.554, 4.864, 18.604], [3.604, 8.898, 19.102], [9.076, 5.739, 20.562], [9.168, 3.07, 20.736], [2.093, 7.107, 24.409], [0.452, 5.052, 18.994], [2.095, 8.478, 22.935], [7.347, 5.814, 24.033], [3.84, 7.066, 22.45], [9.114, 3.759, 16.536], [0.346, 0.565, 24.031], [0.346, 9.592, 22.643], [0.479, 1.678, 20.154], [5.595, 8.025, 20.677], [8.879, 0.643, 20.157], [2.08, 2.953, 20.813], [0.342, 1.816, 22.447], [4.496, 5.832, 19.095], [5.636, 0.697, 19.802], [9.057, 4.3, 19.089], [7.496, 7.105, 20.295], [9.096, 9.917, 24.457], [3.839, 1.816, 22.448], [5.766, 4.549, 18.047], [0.347, 4.343, 22.644], [2.096, 9.916, 24.458], [0.71, -0.214, 19.365], [5.593, 1.859, 24.402], [2.309, 5.689, 20.471], [3.667, 7.234, 20.345], [2.098, 4.666, 24.459], [3.846, 0.565, 24.032], [9.093, 1.859, 24.403], [3.846, 4.342, 22.644], [5.593, 7.108, 24.405], [9.096, 3.23, 22.931], [6.258, 2.549, 16.656], [7.346, 0.565, 24.03], [3.845, 9.592, 22.644], [7.426, 8.699, 19.0], [10.382, 2.548, 18.478], [5.595, 8.48, 22.933], [3.971, 2.139, 20.254], [7.341, 1.818, 22.447], [5.654, 3.108, 20.889], [9.339, 9.497, 19.156], [9.097, 4.667, 24.457], [9.161, 8.239, 20.842], [7.347, 4.344, 22.641], [9.224, 9.976, 17.252], [1.803, 0.913, 13.393], [6.564, 8.097, 14.599], [10.201, 7.154, 14.542], [9.971, 9.064, 14.707], [10.453, 7.699, 18.739], [4.802, 10.216, 14.663], [3.018, 4.167, 15.254], [2.206, 6.692, 17.814], [0.311, 2.649, 16.442], [6.685, 5.308, 16.125], [10.478, 10.076, 16.064], [5.348, 6.856, 15.61], [2.532, 1.262, 19.19], [4.997, 1.295, 15.796], [1.489, 6.347, 14.19], [8.641, 1.012, 13.935], [7.457, 3.575, 15.384], [8.432, 2.728, 13.852], [7.269, 5.682, 18.858], [1.223, 3.309, 14.486], [4.188, 5.248, 16.512], [1.253, 8.832, 16.795], [9.894, 1.108, 15.19], [1.253, 0.792, 16.656]]}, "run_times": ["melt and quench of 2 cells with the learned potential PET-MAD, 64 runs (168 atoms): 3,478 to 8,667 s each on 4 vCPUs (AMD EPYC).", "r²SCAN relaxation, 128 runs (168 atoms): 98 to 833 s each on 16 vCPUs (AMD EPYC, Intel Xeon).", "HSE06 single point, 4 runs (168 atoms): 520 to 907 s each on 16 vCPUs (AMD EPYC, Intel Xeon)."]}